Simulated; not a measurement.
{"formula": "CdH2SCl2", "space_group": "Cmc2_1", "property": "refractive index and optical absorption", "method": {"name": "r²SCAN+rVV10 by independent particles, moved to HSE06's gap, without excitons, local fields, phonons or spin–orbit coupling", "program": "dft", "known_error": "In our tests on 54 crystals with direct gaps over 1.2 eV, it missed the refractive index measured below the gap by 3% on average, while Abbe numbers were about a quarter too high, and absorption near the edge was often only half the measured."}, "notes": ["Local fields would lower the index and the absorption most for light polarised perpendicular to its chains.", "The remaining notes are on the crystal's structure and ground state.", "The gap in r²SCAN+rVV10 is typically 20 to 30% too narrow, by our tests."], "structure": {"cell": {"a": 10.149, "b": 7.055, "c": 6.347}, "sites": [["Cd", "4a", 0, 0.1132, 0], ["H", "8b", 0.097, 0.3174, 0.3965], ["S", "4a", 0, 0.389, 0.273], ["Cl", "8b", 0.167, 0.1139, 0.6962]], "relaxed_in": "r²SCAN+rVV10", "starting_structure": "a calculated one from the Alexandria database"}, "values": {"refractive_index_at_long_wavelengths": 1.85, "electronic_permittivity": 3.41, "refractive_index_at_589_nm": 1.88, "refractive_index_at_589_nm_by_polarisation": {"along a": 1.88, "along b": 1.85, "along c": 1.92}, "birefringence_at_long_wavelengths": 0.069, "birefringence_at_589_nm": 0.073, "abbe_number": 33, "onset_of_direct_absorption_at_1_per_μm_eV": 4.88, "onset_above_band_gap_eV": 0.15, "onset_of_direct_absorption_at_10_per_μm_eV": 5.58, "direct_absorption_at_589_nm_per_μm": 0, "efficiency_of_an_ideal_solar_cell_0.5_μm_thick_by_direct_absorption_percent": 0.0}, "ground_state": {"method": "r²SCAN+rVV10", "program": "dft", "energy_above_hull_meV_per_atom": 38, "magnetic_order": "none"}, "notes_on_the_results": {"notes": ["Every transition is moved up by 0.82 eV, which makes the least direct gap 4.84 eV, as in HSE06. The band gap in HSE06 is 4.73 eV, and without phonons nothing is absorbed between the two.", "The transition across r²SCAN+rVV10's least direct gap, at Γ, is allowed: its Kane energy 2|p|²/m is 2.45 eV, as a mean over polarisations (0.00 along a, 7.3 along b and 0.00 along c).", "Some polarisation reaches 1 per μm at 4.84 eV, and at 5.08 eV all of them do, a spread of 0.24 eV. By axis, it is first reached at 4.94 eV along a, 4.84 eV along b and 5.08 eV along c.", "Up to 12 eV, the mean ε₂, smoothed by 0.1 eV, has peaks of 3.6 at 7.3 eV, 4.5 at 8.2 eV, 4.4 at 9.6 eV and 4.4 at 10.6 eV.", "The onsets share the error of HSE06's gap. In our tests on crystals other than halides to which it gave 4 to 6 eV, HSE06 missed 14 measured band gaps by 0.4 eV on average, nearly always too narrow, and 28 edges of absorption by as much, either way."]}, "run_times": {"this_property": ["HSE06 single point with band energies (12 atoms, 3×3×3 k-mesh, bands at 6 k-points): 40 s on 16 vCPUs (Intel Xeon).", "r²SCAN+rVV10 single point with independent-particle optics (12 atoms, 72 k-points, 36-point k-mesh for the optics, 87 bands, k·p interpolation between the k-points): 53 s on 4 vCPUs (Intel Xeon).", "r²SCAN+rVV10 single point with independent-particle optics (12 atoms, 72 k-points, 1 k-point for the optics, 25 empty bands): 37 s on 4 vCPUs (Intel Xeon).", "Together these used 17 vCPU-minutes."]}}